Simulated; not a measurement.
{"formula": "GeOSe", "space_group": "P2_1/c", "property": "electric field gradients and quadrupole couplings", "method": {"name": "r²SCAN+rVV10", "program": "dft", "known_error": "In our tests on 74 crystals, 83 quadrupole couplings of various elements lay typically 10% from the measured ones, and within 25% four times in five, though small ones can be far off."}, "notes": ["The gradients are for atoms at rest. Vzz is the tensor's principal value of largest size. A coupling is the size of eQVzz/h, for the isotope's tabulated quadrupole moment Q (Stone, IAEA, INDC(NDS)-0833, 2021).", "The remaining notes are on the crystal's structure and ground state.", "The gap in r²SCAN+rVV10 is typically 20 to 30% too narrow, by our tests."], "caution": "The crystal's structure or ground state is in some doubt; see the notes after the results.", "structure": {"cell": {"a": 7.52, "b": 4.986, "c": 7.128, "beta": 102.85}, "sites": [["Ge", "4e", 0.139, 0.1841, 0.2831], ["O", "4e", 0.0664, 0.6471, 0.7185], ["Se", "4e", 0.3357, 0.1806, 0.5893]], "relaxed_in": "r²SCAN+rVV10", "starting_structure": "a calculated one from the Alexandria database"}, "values": {"sites": {"Ge": {"Vzz_1e21_V_per_m2": -2.92, "asymmetry": 0.2, "isotope": "73Ge", "quadrupole_coupling_size_MHz": 13.8, "highest_NQR_line_MHz": 2.3}, "O": {"Vzz_1e21_V_per_m2": 12.1, "asymmetry": 0.51, "Vzz_axis": "at 20° to its shortest bond (to Ge)", "isotope": "17O", "quadrupole_coupling_size_MHz": 7.47, "highest_NQR_line_MHz": 2.14}, "Se": {"Vzz_1e21_V_per_m2": -43.9, "asymmetry": 0.44}}}, "ground_state": {"method": "r²SCAN+rVV10", "program": "dft", "energy_above_hull_meV_per_atom": 104, "magnetic_order": "none"}, "notes_on_the_results": {"notes": ["By Löwdin's projections, O's p orbital along the axis of Vzz holds 1.47 electrons, and the two across it 1.79 each on average. These counts move charge from anions to cations, so they compare only between sites with like neighbours, and to about 0.03 electron. In our tests such counts followed large changes of a gradient, but not always those of about 10%.", "The remaining notes are on the crystal's structure and ground state.", "The crystal's relaxation moved far from the starting structure."]}, "run_times": {"this_property": ["r²SCAN+rVV10 single point with electric field gradients (12 atoms, 150 k-points): 9 s on 16 vCPUs (AMD EPYC).", "r²SCAN+rVV10 single point (12 atoms, 150 k-points): 19 s on 16 vCPUs (Intel Xeon).", "Together these used 7.5 vCPU-minutes."]}}